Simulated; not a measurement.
{"formula": "Tl3Sc2PaTe6", "space_group": "C2/m", "property": "magnetic ground state among collinear orders", "method": {"name": "r²SCAN+rVV10", "program": "dft", "known_error": "On compounds of Ce, Yb and the actinides in our tests, it told rightly whether a magnet has a net moment or is an antiferromagnet in 29 of 41, and gave moments to 30 of 43 that have no magnetic order. Its competing phases and elements may have used any of our builds. Put on one zero, their energies agreed within 0.13 meV per atom in nine of ten, but about one magnetic run in fifty ended in another state."}, "notes": ["The moments are spins alone, and a site's is that within a sphere whose radius is about 0.4 of its atom's shortest bond.", "The values with spin–orbit coupling rest on a further run, with no atom moved and the spins started along c. All the others leave it out.", "The polarisation is averaged over about 0.1 eV.", "Few compounds of Pa have been made, so a missing competing phase is likelier than usual.", "A partly filled 5f shell has several states in r²SCAN, and a calculation can end in one that is up to 0.1 eV per atom above the lowest, with another gap and another ranking of the magnetic orders. In our tests, r²SCAN's volumes for metals with moments on uranium, plutonium or americium ran from 6% too small to 15% too large.", "r²SCAN+rVV10 can give a metal moments that are too large, or that the real one lacks, and can choose the wrong order."], "caution": "Some of these results are doubtful; see the notes after them.", "values": {"magnetic_order": "ferromagnetic", "kind_of_order_is_decided_in_this_method": false, "net_moment_μB_per_formula_unit": 2.0, "magnetisation_T": 0.06, "site_moments_μB": {"Sc": 0.16, "Pa": 1.33}, "spin_polarisation_at_fermi_level_percent": 98, "whole_band_gap_of_the_insulating_spin_eV": 0.82, "with_spin_orbit": {"sizes_of_spin_moments_μB": {"Sc": 0.18, "Pa": 1.15}, "net_spin_moment_μB_per_formula_unit": 1.89}, "without_it_on_the_same_k_points": {"sizes_of_spin_moments_μB": {"Sc": 0.16, "Pa": 1.32}, "net_spin_moment_μB_per_formula_unit": 2.0}, "list_of_orders": [{"order": "spins opposed in none of the Pa–Pa pairs at 7.42 Å, none at 7.45 Å and all at 8.51 Å", "energy_meV_per_magnetic_atom": -0.5}, {"order": "parallel spins", "energy_meV_per_magnetic_atom": 0}, {"order": "spins opposed in half of the Pa–Pa pairs at 7.42 Å, none at 7.45 Å and all at 8.51 Å", "energy_meV_per_magnetic_atom": 17.7}, {"order": "spins opposed in all of the Pa–Pa pairs at 7.42 Å, none at 7.45 Å and all at 8.51 Å", "energy_meV_per_magnetic_atom": 21}]}, "structure": {"cell": {"a": 7.451, "b": 12.827, "c": 8.512, "beta": 106.69}, "sites": [["Tl", "2a", 0, 0, 0], ["Tl", "4g", 0, 0.3403, 0], ["Sc", "4h", 0, 0.1689, 0.5], ["Pa", "2d", 0, 0.5, 0.5], ["Te", "4i", 0.2199, 0, 0.706], ["Te", "8j", 0.2451, 0.326, 0.7126]], "relaxed_in": "r²SCAN+rVV10", "starting_structure": "a calculated one from the Alexandria database"}, "ground_state": {"method": "r²SCAN+rVV10", "program": "dft", "energy_above_hull_meV_per_atom": 34}, "notes_on_the_results": {"notes": ["By their coarse meshes of k-points, the list's energies can be several meV off.", "The moments on protactinium are the spins alone, without the orbital moment, which opposes the spin and is usually as large or larger. The real moments on protactinium, and their order, may be quite different, and in many such metals they vanish.", "The magnetic order is undecided, since the lowest states are too close to rank with confidence. One of them has opposed spins and no net moment, and the values are for another.", "No state is clearly lower than this one, of those found from eight collinear starts. The list's distances and energies, per Pa, are from rougher runs with fewer k-points, on the structure relaxed from parallel spins. With the full k-points, and relaxed only where that promised a gain, the best other state lies 0.1 meV per Pa lower. That is so slight that parallel spins are shown by convention. The list leaves out further states, from +21 up.", "It is a half-metal, with its gap in the minority spin. DFT can miss strong correlation in the 5f bands of protactinium, so the real states at the Fermi level may be quite different.", "Spin–orbit coupling takes the ground state's density of states at the Fermi level from 0.32 to 0.41 per eV per atom."]}}